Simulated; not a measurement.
{"formula": "BaCaAl4O8", "space_group": "Imm2", "property": "spin–orbit splittings at the band edges", "method": {"name": "r²SCAN with spin–orbit coupling", "program": "dft", "known_error": "In our tests on 11 semiconductors with no atom heavier than tellurium, r²SCAN's split-off energies were typically 5% under the measured ones (in Carrier and Wei, arXiv:cond-mat/0403409), while its gaps are usually too narrow, and its spin splittings have had only one test against measurement (Sakano et al., arXiv:1205.3005)."}, "notes": ["The bands, and so the gap, were made self-consistent with spin–orbit coupling, with no atom moved.", "Coordinates of k are in the reciprocal axes of the conventional cell.", "The remaining notes are on the crystal's structure and ground state.", "The gap in r²SCAN is typically 20 to 30% too narrow, by our tests."], "structure": {"cell": {"a": 8.147, "b": 9.03, "c": 5}, "sites": [["Ba", "2a", 0, 0, 0], ["Ca", "2b", 0, 0.5, 0.4321], ["Al", "8e", 0.2047, 0.333, 0.9572], ["O", "4c", 0.2046, 0, 0.5592], ["O", "4d", 0, 0.3304, 0.0639], ["O", "8e", 0.2077, 0.3253, 0.6048]], "relaxed_in": "r²SCAN", "starting_structure": "a calculated one, made by putting other elements into a structure from the Materials Project or the Crystallography Open Database and relaxing it with the learned potential PET-OMat"}, "values": {"r²SCAN_gap_without_the_coupling_eV": 5.35, "r²SCAN_gap_with_the_coupling_eV": 5.35, "valence_top_at": "zone-boundary point k = (0, 0.5, 0.5)", "conduction_bottom_at": "Γ", "valence_spin_splitting_meV": 0, "valence_spin_splitting_coefficient_α_eV_Å": "under 0.05", "conduction_spin_splitting_meV": 0, "conduction_spin_splitting_coefficient_α_eV_Å": "under 0.05"}, "ground_state": {"method": "r²SCAN", "program": "dft", "energy_above_hull_meV_per_atom": 0, "magnetic_order": "none"}, "notes_on_the_results": {"notes": ["Without the coupling, neither edge is a threefold level that lies clear of the other bands, so no split-off energy is given.", "Spins at the valence edge: the band's two branches lie within 1 meV of each other. Near the zone-boundary point k = (0, 0.5, 0.5) they have no splitting that is linear in k, or one with a coefficient under 0.05 eV Å. The fit gives about 0.006, which is too small to be resolved here.", "Spins at the conduction edge: the band's two branches lie within 1 meV of each other. Near Γ they have no splitting that is linear in k, or one with a coefficient under 0.05 eV Å. The fit gives about 0.009, which is too small to be resolved here."]}, "run_times": {"this_property": ["r²SCAN+SOC single point with band energies (14 atoms, 45 k-points, with a search for the band edges over many further k-points): 24 s on 16 vCPUs (AMD EPYC)."]}}